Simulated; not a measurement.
{"formula": "KNpVBr6", "space_group": "P-31c", "property": "magnetic ordering temperature, exchange couplings and magnons", "method": {"name": "r²SCAN+U (U = 1 eV on Np and 1 eV on V) fit to collinear orders' energies, with a classical Monte Carlo", "program": "The DFT code and UppASD 6.0.2", "known_error": "On oxides and fluorides with a U it was mostly too low, and came within a quarter of the measured ordering temperature for 7 of 9 in our first test but only 1 of 11 in a second, where it gave 0.1 to 2 times the measured one, and it was far too high for a ferromagnetic iodide."}, "notes": ["These values belong to the calculated collinear order, which may well not be the real one, and another order would have others.", "The couplings are from the energies of collinear orders, with the relaxed crystal held. 12 runs were made, in cells of up to 36 atoms. The k-meshes have 8 to 32 points.", "The Curie–Weiss temperature is much rougher than an ordering temperature, and can have the wrong sign where couplings compete.", "With a U the couplings and magnons may still be too strong. Classical spins order too low, which can hide that in the temperature.", "The remaining notes are on the crystal's structure and ground state.", "The ground state's moments on neptunium are the spins alone, without the orbital moments that spin–orbit coupling brings. The real moments on neptunium, and their order, may be quite different, or they may vanish.", "In our tests on five chlorides and bromides, the gap in r²SCAN with a U was up to 1.5 eV too narrow.", "r²SCAN+U can choose the wrong magnetic order, or give one to a crystal that really has none."], "caution": "Some of these results are doubtful; see the notes after them.", "structure": {"cell": {"a": 7.161, "c": 14.437}, "sites": [["K", "2b", 0, 0, 0], ["Np", "2c", "1/3", "2/3", 0.25], ["V", "2d", "2/3", "1/3", 0.25], ["Br", "12i", 0.0248, 0.3757, 0.6389]], "relaxed_in": "r²SCAN+U (U = 1 eV on Np and 1 eV on V)", "starting_structure": "a calculated one from the Alexandria database"}, "values": {"curie_temperature_K": null}, "ground_state": {"method": "r²SCAN+U", "program": "dft", "energy_above_hull_meV_per_atom": 42, "magnetic_order": "ferromagnetic", "kind_of_order_is_decided_in_this_method": false}, "notes_on_the_results": {"notes": ["Because of the f moments of Np, none of the figures below is given as a value.", "They are fitted to E = −Σ J e·e over pairs of unit vectors, so a positive J favours parallel spins. There are 7 couplings, out to 8.3 Å, which take in those of longer bonds. Of the couplings, 2 are too small to tell from none, and taken as none. The fit misses the energies by 0.02 meV per spin, where those energies span 19 meV per spin. The spins are Np 4.0 and V 3.0 μB, by the orders' net moments. Spin–orbit coupling is left out, and the functional describes the f moments of Np badly, so what follows may be far from the truth. One of the orders lies 16 meV per spin below the calculated order.", "The chief couplings in meV, each with the first atom's number of such neighbours: Np–V −3.30 (3 at 4.13 Å), +0.02 (2 at 7.22 Å), +4.45 (3 at 8.27 Å); V–V −4.53 (6 at 7.16 Å), +0.01 (6 at 8.32 Å).", "All of one atom's couplings add up to: Np +3.49, V −23.6 meV.", "Cooled in UppASD, the model ends in another collinear order, 16 meV per spin below this order. In that state the Np–V pairs at 4.13 Å that are parallel in this order have a mean cosine of −0.33, and the V–V pairs at 7.16 Å that are parallel in this order have a mean cosine of −0.33.", "In a classical Monte Carlo (UppASD) the cooled state orders at 36 K, against 84 K in mean field. That state isn't the collinear order that was calculated. In one direction its order has next to no stiffness, since its layers or chains are hardly coupled or since couplings cancel, and a lone layer or chain of such spins never quite orders. So the Monte Carlo's figure is only an estimate: the temperature at which the order spreads across the finite sample that was simulated, or across one of its layers. Whether and where the real crystal orders would depend on its anisotropy and on quantum fluctuations, which are left out. The Curie–Weiss temperature is −25 K for these classical spins.", "With the same couplings, quantum spins that all had one S would have mean-field and Curie–Weiss temperatures (S + 1)/S times as large as these classical ones. But the model's moments differ in size, and if the real spins do too, no such factor holds.", "The remaining notes are on the crystal's structure and ground state.", "The magnetic order is undecided, since the lowest states are too close to rank with confidence."]}, "run_times": {"this_property": ["r²SCAN+U single point, 5 runs (18 atoms, 32 k-points, spin-polarised): 79 s to 1.8 min each on 4 vCPUs (Intel Xeon), summing to 7.9 min.", "r²SCAN+U single point, 7 runs (36 atoms, 8 k-points, spin-polarised): 64 s to 14 min each on 16 vCPUs (Intel Xeon), summing to 48 min.", "UppASD, classical Heisenberg Monte Carlo temperature scan with the model's ground state (4 spins and 28 couplings per cell, supercells of some thousands of spins): 37 s on 16 vCPUs (Intel Xeon).", "Together these used 14 vCPU-hours."]}}